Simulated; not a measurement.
{"formula": "Mg2B24C", "space_group": "P-4n2", "property": "point defect", "of": {"defect": "Mg vacancy", "site": ["Mg", "2c", 0, 0.5, 0.25]}, "method": {"name": "r²SCAN supercell at one k-point, searched from several starting structures in PBEsol, corrected for its size, and set against HSE06's band edges", "program": "VASP 6.6.1, with our DFT code for the band edges and the permittivity, and pydefect 0.10.1 for the correction", "known_error": "This sort of defect wasn't checked systematically, but donors' levels deeper than 0.1 eV were 0.4 eV from measured ones on average, and anion vacancies' 0.6 eV; formation energies were 0.5 eV off for Schottky and Frenkel pairs, nearly all in halides, and a like calculation of neutral oxygen vacancies was 0.8 eV off."}, "notes": ["The remaining notes are on the crystal's structure and ground state.", "The gap in r²SCAN is typically 20 to 30% too narrow, by our tests."], "caution": "Some of these results are doubtful; see the notes after them.", "values": {"host_band_gap_eV": 3.39, "stable_charges": [0, -1, -2], "further_charges_may_be_stable": true, "transition_levels": [{"charges": "0/-1", "above_valence_band_eV": null, "below_conduction_band_eV": null}, {"charges": "-1/-2", "above_valence_band_eV": 0.21, "below_conduction_band_eV": 3.18}], "formation_energy_with_fermi_level_at_valence_band_top_eV": {"0": null, "-1": 2.39, "-2": 2.6}, "formation_energy_with_fermi_level_in_mid_gap_eV": -0.79, "growth_for_these_energies": {"favours_the_defect": "most", "chemical_potentials_from_elements_at_0_K_eV": {"Mg": -1.77}, "in_equilibrium_with": ["elemental B", "solid B₁₃C₂ from the Materials Project"]}, "opposite_growth": {"chemical_potentials_from_elements_at_0_K_eV": {"Mg": -0.47}, "in_equilibrium_with": ["solid MgB₇ from the Materials Project", "solid MgB₁₂C₂ from the Materials Project"], "adds_to_formation_energy_eV": 1.31}, "unpaired_electrons": {"-1": 1, "-2": 0}}, "structure": {"cell": {"a": 8.947, "c": 5.077}, "sites": [["Mg", "2a", 0, 0, 0], ["Mg", "2c", 0, 0.5, 0.25], ["B", "8i", 0.0778, 0.2407, 0.9153], ["B", "8i", 0.0797, 0.3252, 0.5985], ["B", "8i", 0.0926, 0.7692, 0.0874], ["B", "8i", 0.0985, 0.6938, 0.4164], ["B", "8i", 0.116, 0.1283, 0.6245], ["B", "8i", 0.2354, 0.2514, 0.4149], ["C", "2b", 0, 0, 0.5]], "relaxed_in": "r²SCAN", "starting_structure": "a calculated one from the Materials Project"}, "ground_state": {"method": "r²SCAN", "program": "our DFT code", "energy_above_hull_meV_per_atom": 0, "magnetic_order": "none"}, "notes_on_the_results": {"notes": ["Charges from +2 to −2 were calculated, in a supercell of 108 atoms whose images lie 10.2 Å apart. There, at one mean-value k-point, away from Γ, VASP relaxed nine defect structures with PBEsol, and then, with r²SCAN, the best at each charge that the defect held. A relaxation stops, often at its first step in the second functional, once it is predicted to gain under 4 meV more in the first or 8 meV in the second, and that gain is counted. One that runs out of steps may have up to 50 meV left. The size correction (after Kumagai and Oba) uses a static permittivity of 10.2. Of two sites it is on the one that is lowest at a charge of 0, by 0.35 eV in PBEsol. Its other charges were started only there, and on another site its levels may differ.", "Aligned by the mean electrostatic potential, HSE06's valence-band top lies 0.50 eV below r²SCAN's, and its conduction-band bottom 0.15 eV above r²SCAN's, whose gap is 2.74 eV with the supercell's settings. Unless it is said below, a deep level stays put while those edges move, so its depth changes by that edge's shift.", "The level (0/−1) isn't given: a further hole may well be held like the one before it, but this method can't show how deeply. It isn't known whether the defect can turn positive. At a charge of −1 the hole has a wide orbital made of the band's own states, so that hole's energy is counted from the valence-band top, and moves with it from r²SCAN to HSE06.", "At a charge of −1, with one unpaired electron, its 8 nearest B (at first 2.12 to 2.47 Å away) move about 0.1 Å inwards. At a charge of −2, its 8 nearest B (at first 2.12 to 2.47 Å away) move about 0.1 Å inwards.", "The following capture's numbers are only for information, and aren't settled, since a carrier has a wide orbital, which so small a cell confines. At a charge of −1 the defect can capture an electron from the conduction-band bottom, which frees 3.18 eV. The atoms then move, by 0.3 amu^½ Å in mass-weighted distance, and give 0.10 eV to phonons, so the emission peaks at 3.08 eV. Of that relaxation, 0.04 eV is the correction for the cell's size, mostly for the ions' polarisation beyond it. The motion and its forces are only those within the cell. They relax too little within the cell for the phonons' energy to be told from noise, but by a classical estimate the band is 0.17 eV wide at half its height at 300 K. As it came, that energy is 101 meV, for a Huang–Rhys factor of 1.0, which is only for information. The two states' parabolas cross 22.6 eV up, which is the classical barrier to capture without light. Any error in HSE06's gap passes into these energies.", "These numbers aren't settled, and are only for information. With the Fermi level at the valence-band top, the formation energy came out at 2.28 eV or less at a charge of 0. A bound isn't a run's energy, but that of the next charge with a weakly bound carrier added.", "With the Fermi level less than 2.09 eV below the conduction-band bottom its energy is below zero, so it would form until it had pushed the Fermi level back.", "HSE06 often makes so wide a gap too narrow, by a few tenths of an eV or, in the widest, by over 2 eV, so levels may lie further from one edge or both than is given, and one just inside the true gap may be missed. The edges' error also passes into the formation energies of charged states, and of those with a shallow or localised carrier."]}, "run_times": {"this_property": ["Our DFT code, r²SCAN single point (54 atoms, 24 k-points): 19 s on 4 vCPUs (AMD EPYC).", "Our DFT code, HSE06 single point with band energies (54 atoms, 45 k-points, bands at 1 k-point): 2.7 min on 16 vCPUs (AMD EPYC).", "Our DFT code, r²SCAN single point with band energies (54 atoms, 54 k-points, bands at 4 k-points): 11 s on 16 vCPUs (AMD EPYC).", "Our DFT code, r²SCAN DFPT Γ-point phonons, permittivity and Born charges with their ground state (54 atoms, 54 k-points, further k-points of its own for the field's response): 3.8 min on 16 vCPUs (AMD EPYC).", "pydefect, finite-size charge corrections, 10 runs: 2 to 3 s each on 4 vCPUs, summing to 22 s.", "Its runs, timed or not, include those on the perfect crystal, and any on an element, but not those behind its hull of competing phases."]}}